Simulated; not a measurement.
{"formula": "SrTi2Bi2O", "space_group": "P4/mmm", "property": "magnetic moments under pressure", "method": {"name": "r²SCAN, from cells of slightly less and more volume with the shape and atoms relaxed, at 0 K", "program": "dft", "known_error": "In our tests of r²SCAN on three strongly magnetic metals, the net moment's fall with pressure was within 12% of the measured one in two of them, but three times too small in YFe₂, and in 29 crystals whose d ln m/d ln V was 1 or more, another meta-GGA found no magnetic order in half, and typically differed by a factor of two in the rest."}, "notes": ["The values leave out spin–orbit coupling.", "The remaining notes are on the crystal's structure and ground state.", "r²SCAN can give a metal moments that are too large, or that the real one lacks, and can choose the wrong order."], "caution": "The crystal's structure or ground state is in some doubt; see the notes after the results.", "values": {"log_moment_slope_with_log_volume": 1.89, "hydrostatic_bulk_modulus_GPa": 65.6}, "structure": {"cell": {"a": 4.099, "c": 8.28}, "sites": [["Sr", "1a", 0, 0, 0], ["Ti", "2e", 0, 0.5, 0.5], ["Bi", "2h", 0.5, 0.5, 0.242], ["O", "1b", 0, 0, 0.5]], "relaxed_in": "r²SCAN", "starting_structure": "a calculated one, made by putting other elements into a structure from the Materials Project or the Crystallography Open Database and relaxing it with the learned potential PET-OMat"}, "ground_state": {"method": "r²SCAN", "program": "dft", "energy_above_hull_meV_per_atom": 22, "magnetic_order": "antiferromagnetic"}, "notes_on_the_results": {"notes": ["With 2% less and more volume (steps of 0.02 in ln V), and the shape and atoms relaxed, in the same magnetic order, the pressure changes by +1.37 and −1.25 GPa, which is a bulk modulus of 65.6 GPa. Each 1% of volume changes a by 0.23% and c by 0.55%.", "The integral of the spin density's size, which is 0.28 μB per atom, changes by −3.86% when squeezed and by +3.71% when stretched, so d ln m/d ln V is 1.89.", "The remaining notes are on the crystal's structure and ground state.", "In its magnetic order, a distortion strains the crystal by up to 1.0% and shifts atoms by up to 0.05 Å, which is averaged out in the structure that is given.", "The ground state's bands, in r²SCAN, touch or overlap only slightly, and that functional can close a real gap."]}, "run_times": {"this_property": ["r²SCAN relaxation in a fixed cell, 8 runs (12 atoms, 300 k-points, spin-polarised): from 40 s (4 steps) to 67 s (5 steps) on 16 vCPUs, summing to 7.5 min."]}}